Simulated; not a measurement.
{"formula": "ScTi5In6", "space_group": "Immm", "property": "magnetic ground state among collinear orders", "method": {"name": "r²SCAN", "program": "dft", "known_error": "On metals with no moment on V to Ni or in an f shell in our tests, it told rightly whether a magnet has a net moment or is an antiferromagnet in 4 of 7, gave moments to 7 of 18 that have no magnetic order, and made weak magnets' moments several times too large. Its competing phases and elements may have used any of our builds. Put on one zero, their energies agreed within 0.13 meV per atom in nine of ten, but about one magnetic run in fifty ended in another state."}, "notes": ["The moments are spins alone, and a site's is that within a sphere whose radius is about 0.4 of its atom's shortest bond.", "A label such as Ti1 counts that element's sites, in the structure's order.", "r²SCAN can give a metal moments that are too large, or that the real one lacks, and can choose the wrong order."], "caution": "Some of these results are doubtful; see the notes after them.", "structure": {"cell": {"a": 4.262, "b": 8.687, "c": 12.806}, "sites": [["Sc", "2a", 0, 0, 0], ["Ti", "2d", 0.5, 0, 0.5], ["Ti", "4i", 0, 0, 0.3328], ["Ti", "4j", 0.5, 0, 0.1711], ["In", "4h", 0, 0.2454, 0.5], ["In", "8l", 0, 0.252, 0.1671]], "relaxed_in": "r²SCAN", "starting_structure": "a calculated one from the Alexandria database"}, "values": {"magnetic_order": "antiferromagnetic", "kind_of_order_is_decided_in_this_method": false, "net_moment_μB_per_formula_unit": 0.0, "site_moments_μB": {"Sc": [0.39, -0.39], "Ti1": [0.3, -0.3], "Ti2": [0.99, -0.99], "Ti3": [1.23, -1.23]}, "list_of_orders": [{"order": "the ground state's order (spins opposed in none of the Ti2–Ti3 pairs at 2.98 Å, all of the Ti1–Ti2 pairs at 3.01 Å and all of the Ti2–Ti3 pairs at 4.36 Å)", "energy_meV_per_magnetic_atom": -0.6}, {"order": "spins opposed in all of the Ti2–Ti3 pairs at 2.98 Å, all of the Ti1–Ti2 pairs at 3.01 Å and all of the Ti2–Ti3 pairs at 4.36 Å", "energy_meV_per_magnetic_atom": 0}, {"order": "spins opposed in all of the Ti2–Ti3 pairs at 2.98 Å, none of the Ti1–Ti2 pairs at 3.01 Å and all of the Ti2–Ti3 pairs at 4.36 Å", "energy_meV_per_magnetic_atom": 3.3}]}, "ground_state": {"method": "r²SCAN", "program": "dft", "energy_above_hull_meV_per_atom": 0}, "notes_on_the_results": {"notes": ["By their coarse meshes of k-points, the list's energies can be several meV off.", "The magnetic order is undecided, since the lowest states are too close to rank with confidence. One of them has a net moment of 1.5 μB per formula unit, and the values are for another. Spins are parallel out to 4.28 Å, and opposed in all of the Ti2–Ti3 pairs at 4.34 Å and in none of the Ti3–Ti3 pairs at 4.38 Å. That leaves out the Ti atoms with smaller moments. The spins form alternating (010) layers, 4.3 Å apart.", "This is the lowest state found from 27 collinear starts. The list's distances and energies, per magnetic atom, are from rougher runs with fewer k-points, on the structure relaxed from parallel spins. With the two compared states relaxed and with the full k-points, this state lies 2.6 meV per magnetic atom below the state that parallel spins led to. Some spins of a parallel start turned over by themselves, so there is no relaxed parallel state to compare with. The list leaves out further states, from +10.5 up. The atoms that count as magnetic here are 4/5 of the Ti."]}}